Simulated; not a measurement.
{"formula": "ZrNi3", "space_group": "R-3m", "property": "relaxed structure and formation energy", "method": {"name": "r²SCAN", "program": "dft", "known_error": "On alloys and other crystals with few anions or none in our tests, it missed measured formation enthalpies by 0.05 eV per atom and volumes by 1.5% on average. Its competing phases and elements may have used any of our builds. Put on one zero, their energies agreed within 0.13 meV per atom in nine of ten, but about one magnetic run in fifty ended in another state."}, "notes": ["A learned potential took the relaxation's first steps, and DFT finished it. No distortion of lower symmetry was looked for, except any that an order of spins or orbitals brings, so the crystal may be unstable against one.", "The hull is built from a list of measured and predicted phases of these elements, in the same method. Most of those were relaxed by a learned potential and then loosely by DFT, which in a few left the potential's cell as it was.", "In our tests the cohesive energies of 22 transition metals missed by 0.4 eV per atom on average, and a compound carries its elements' errors in proportion.", "The states at the Fermi level are averaged over about 0.1 eV.", "A label such as Zr1 counts that element's sites, in the structure's order.", "The formation energy is relative to ω-Zr (lower in r²SCAN than its usual form) and ferromagnetic fcc Ni."], "structure": {"cell": {"a": 5.267, "c": 19.2}, "sites": [["Zr", "3a", 0, 0, 0], ["Zr", "6c", 0, 0, 0.2183], ["Ni", "9e", 0.5, 0, 0], ["Ni", "18h", 0.1541, 0.8459, 0.5568]], "relaxed_in": "r²SCAN", "before_relaxation": {"source": "a calculated one from the Alexandria database", "space_group": "R-3m", "cell": {"a": 5.322, "c": 19.442}, "sites": [["Zr", "3a", 0, 0, 0], ["Zr", "6c", 0, 0, 0.2183], ["Ni", "9e", 0.5, 0, 0], ["Ni", "18h", 0.1547, 0.8453, 0.5568]]}}, "values": {"formation_energy_eV_per_atom": -0.442, "energy_above_hull_meV_per_atom": 0, "cohesive_energy_eV_per_atom": 5.35, "band_gap_eV": 0.0, "states_at_fermi_level_per_eV_per_atom": 0.29, "unenhanced_sommerfeld_coefficient_mJ_per_K2_per_mol_of_atoms": 0.69, "density_g_per_cm3": 8.66, "volume_Å3_per_atom": 12.81, "magnetic_order": "none", "dimensions_of_bonding": 3, "is_polar": false, "nearest_neighbours_Å": {"Ni–Ni": 2.44, "Zr–Ni": 2.63}, "neighbours": {"Zr1": "12 Ni (6 at 2.63 and 6 at 2.67 Å) [cuboctahedron]", "Zr2": "12 Ni (6 at 2.64, 3 at 2.65 and 3 at 2.68 Å) [anticuboctahedron]", "Ni1": "8 Ni (4 at 2.57 and 4 at 2.63 Å) and 4 Zr (2 at 2.63 and 2 at 2.68 Å) [cuboctahedron]", "Ni2": "8 Ni at 2.44 to 2.83 Å and 4 Zr (2 at 2.64, 1 at 2.65 and 1 at 2.67 Å) [anticuboctahedron]"}, "shortest_distances_of_other_pairs_Å": {"Zr–Zr": 3.63}, "lowest_mixture_of_other_formulas": [{"formula": "Zr2Ni7", "space_group": "C2/m", "share_of_atoms": 0.75, "formation_energy_eV_per_atom": -0.402, "structure_is_from": "the Materials Project"}, {"formula": "ZrNi2", "space_group": "Cmcm", "share_of_atoms": 0.25, "formation_energy_eV_per_atom": -0.429, "structure_is_from": "Alexandria"}], "energy_above_that_mixture_meV_per_atom": -33}, "measured": ["Measured on Ni3Zr (P63/mmc): density 8.3 g/cm³.", "Measured on ZrNi3 (P63/mmc): volume 13.27 Å³/atom (diffraction).", "Measured on ZrNi3 (P63/mmc): volume 13.13 Å³/atom (diffraction)."], "notes_on_the_results": {"notes": ["Another structure of this formula, in space group P6_3/mmc, is level with the crystal, and has nearly the same volume.", "The relaxed crystal is itself among the listed phases, one built by analogy with a form of HfNi₃.", "No lower state came from starting with parallel spins.", "Its electrons could fill whole bands, but these overlap the next by at least 0.77 eV."]}, "run_times": {"relaxation_and_ground_state": ["The learned potential PET-OMat, first guess at the structure, which DFT may not use (12 atoms): 8 s on 4 vCPUs (Intel Xeon).", "r²SCAN single point, 5 runs (12 atoms): from 15 s (245 k-points, light settings) to 33 s (675 k-points) on 4 vCPUs (Intel Xeon), summing to 2.1 min.", "r²SCAN relaxation, 2 runs (12 atoms): 8 s (245 k-points, 5 steps) and 14 s (675 k-points, 4 steps) on 16 vCPUs (Intel Xeon).", "r²SCAN single point with band energies (12 atoms, 320 k-points, bands at 165 k-points): 13 s on 16 vCPUs (Intel Xeon).", "Together these used 18 vCPU-minutes."]}}